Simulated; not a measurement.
{"formula": "ZnAl2Se3S", "space_group": "P1", "property": "second-order optical susceptibility", "method": {"name": "r²SCAN perturbation theory to third order, for the electrons at low frequency with the ions held", "program": "The DFT code, with our own scripts for the figures over directions", "known_error": "In our tests on 17 crystals with gaps over 1.5 eV in r²SCAN, a main entry was typically 15% from the one measured with infrared light and at worst 3 times it, in NaNO₂, and small entries were far rougher."}, "notes": ["The response has local fields but no excitons, and keeps r²SCAN's own gap, which is about 3.0 eV on its k-mesh, though a mesh can miss the band edges.", "d is half of χ⁽²⁾, in Voigt's notation with x along a, y along b and z normal to both. Symmetry, and Kleinman's at low frequency, gives the entries that aren't listed, and all change sign in the inverted crystal.", "A powder's d is Kurtz and Perry's root mean square over orientations, which ignores phase matching. The largest d is a size, without its sign.", "Miller's ratio is the powder's d over the cube of the mean linear susceptibility.", "The remaining notes are on the crystal's structure and ground state.", "The gap in r²SCAN is typically 20 to 30% too narrow, by our tests."], "values": {"powder_d_pm_per_V": 10.4, "largest_d_with_pump_and_harmonic_polarised_alike_pm_per_V": 15.1, "light_polarised_for_that_d": "at θ = 54° from z and φ = −43° from x", "d_pm_per_V": {"d14": -12.2, "d31": 1.7, "d23": -1.31, "d32": -1.04, "d33": -0.97, "d22": -0.78, "d11": -0.23, "d16": 0.21, "d13": 0.17, "d12": -0.12}, "refractive_indices_for_light_polarised": {"at θ = 74° from z and φ = −132° from x": 2.318, "at θ = 29° from z and φ = −11° from x": 2.327, "at θ = 66° from z and φ = 131° from x": 2.332}, "miller_ratio_pm_per_V": 0.122}, "structure": {"cell": {"a": 5.504, "b": 5.517, "c": 6.625, "alpha": 114.62, "beta": 113.78, "gamma": 90.62}, "sites": [["Zn", "1a", 0, 0, 0], ["Al", "1a", 0.5109, 0.5101, 0.9999], ["Al", "1a", 0.7537, 0.2659, 0.5098], ["Se", "1a", 0.1349, 0.1237, 0.7368], ["Se", "1a", 0.3843, 0.8765, 0.2668], ["Se", "1a", 0.8911, 0.4033, 0.2669], ["S", "1a", 0.63, 0.6201, 0.7523]], "relaxed_in": "r²SCAN", "starting_structure": "a calculated one from the Open Quantum Materials Database"}, "ground_state": {"method": "r²SCAN", "program": "dft", "energy_above_hull_meV_per_atom": 6, "magnetic_order": "none"}, "run_times": {"this_property": ["r²SCAN DFPT Raman tensors and χ⁽²⁾ with their ground state (7 atoms, 3×3×3 k-mesh, 180-point k-mesh for the density and further k-points of its own for the field's response): 3.9 min on 16 vCPUs (AMD EPYC)."]}}